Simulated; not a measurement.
{"formula": "SrIn4", "space_group": "C2/m", "property": "plasma frequency and Fermi velocity", "method": {"name": "r²SCAN", "program": "The DFT code and BoltzTraP2 26.3.1", "known_error": "In our tests on 28 metals, its plasma frequencies missed the measured ones by 13% in the median and were mostly too high, most of all in the magnets Fe and FeSn, at 1.7 and 2.6 times the measured."}, "notes": ["BoltzTraP2 interpolated the bands from 12389 irreducible k-points. The sums over the Fermi surface are at 300 K, without spin–orbit coupling. The plasma frequency is Drude's, unscreened. All electrons are taken to have one mean free path λ, which isn't calculated. Correlations that make electrons heavier are left out."], "values": {"plasma_frequency_eV": 3.87, "rms_fermi_velocity_1e5_m_per_s": 7.24, "resistivity_times_mean_free_path_1e-16_ohm_m2": 25.4, "lowest_plasma_frequency_eV": 2.75, "highest_plasma_frequency_eV": 4.43, "resistivity_times_mean_free_path_along_best_axis_1e-16_ohm_m2": 19.6, "resistivity_times_mean_free_path_along_worst_axis_1e-16_ohm_m2": 42.0}, "structure": {"cell": {"a": 12.35, "b": 5.133, "c": 9.957, "beta": 115.39}, "sites": [["Sr", "4i", 0.1597, 0, 0.2144], ["In", "4i", 0.1478, 0, 0.562], ["In", "4i", 0.1648, 0, 0.8658], ["In", "4i", 0.4272, 0, 0.5917], ["In", "4i", 0.4307, 0, 0.0853]], "relaxed_in": "r²SCAN", "starting_structure": "a calculated one from the Materials Project"}, "ground_state": {"method": "r²SCAN", "program": "dft", "energy_above_hull_meV_per_atom": 0, "magnetic_order": "none"}, "notes_on_the_results": {"notes": ["The plasma frequency is 4.43 eV along b, 4.21 at 2° from a and 2.75 at 2° from the normal to the ab plane, with a root mean square of 3.87.", "The resistivity times λ is 19.6 × 10⁻¹⁶ Ω m² along b, 23.1 along a and 42.0 normal to the ab plane, with a harmonic mean of 25.4."]}, "run_times": {"this_property": ["r²SCAN single point with band energies, 16 runs (10 atoms, 192 k-points): from 16 s (bands at 85 k-points) to 2.6 min (bands at 2,478 k-points) on 16 vCPUs (AMD EPYC), summing to 18 min.", "BoltzTraP2, band interpolation and Boltzmann transport, 4 runs (10 atoms, 7 bands): from 5 s (85 irreducible k-points) to 20 s (1,667 irreducible k-points) on 4 vCPUs (AMD EPYC), summing to 42 s.", "BoltzTraP2, band interpolation and Boltzmann transport, 2 runs (10 atoms, 7 bands): 35 s (4,233 irreducible k-points) and 8.2 min (12,389 irreducible k-points) on 32 vCPUs.", "Together these used 9.4 vCPU-hours."]}}